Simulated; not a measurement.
{"formula": "Ta4IrC2", "space_group": "Cmcm", "property": "orbital make-up of the electronic states", "method": {"name": "r²SCAN, with Löwdin's projections of the states", "program": "our DFT code", "known_error": "In our tests on 61 crystals, our DFT code and VASP agreed within 0.05 eV on a centre and 1 point on a share nine times in ten, but another choice of orbitals often changes a share by 10 to 60% of itself, and typically moves a centre by 0.1 eV, or by 0.3 for an early metal's d and 0.7 for a metal's p."}, "notes": ["Our DFT code projects the states on free atoms' orbitals, made orthogonal by Löwdin's method, and our own script averages over energy, so counts and shares are approximate.", "A shell's centre is the mean energy of the middle 80% of its filled states, over all its element's atoms, and its marks are the means around their 10% and 90% points. Its count includes its share of the bonds, so a formally empty shell has one too.", "Energies are from the Fermi level, and states are counted down to −12 eV, or −17 for Ta 5d and C 2p. A shell may have gaps between its marks, so its centre is a mean and needn't be a level. Weight in a distant band can pull a mark far out, and the centre too.", "Densities of states are of both spins, and are converged to about 5%, except beside narrow peaks and in dips. Those at the Fermi level are averaged over about 0.1 eV, so beside a steep edge they take in its tail.", "The rest of the states lies in shells that aren't named, such as most elements' outer s, or in no orbital, as between the atoms. Most metals' empty p shells aren't projected on, so their neighbours' counts and shares take in part of that weight.", "These states are calculated without spin–orbit coupling, which would split Ir 5d and Ta 5d."], "structure": {"cell": {"a": 3.169, "b": 10.823, "c": 11.343}, "sites": [["Ta", "4a", 0, 0, 0], ["Ta", "4c", 0, 0.4149, 0.25], ["Ta", "8f", 0, 0.2654, 0.6064], ["Ir", "4c", 0, 0.1056, 0.25], ["C", "8f", 0, 0.3659, 0.0608]], "relaxed_in": "r²SCAN", "starting_structure": "a calculated one from the Alexandria database"}, "values": {"filled_shells": {"Ta 5d": {"electrons_per_atom": 3.8, "centre_eV": -3.65, "lower_mark_eV": -8.0, "upper_mark_eV": -0.8}, "Ir 5d": {"electrons_per_atom": 7.8, "centre_eV": -3.85, "lower_mark_eV": -5.4, "upper_mark_eV": -1.6}, "C 2p": {"electrons_per_atom": 3.4, "centre_eV": -4.86, "lower_mark_eV": -6.9, "upper_mark_eV": -2.7}}, "states_at_the_fermi_level_per_eV_per_atom": 0.5, "mean_states_per_eV_per_atom_in_ranges_from_the_fermi_level": {"−1.5 to 0 eV": 0.39, "−0.3 to 0 eV": 0.52, "0 to 0.3 eV": 0.46, "0 to 1.5 eV": 0.47}, "shares_at_the_fermi_level_percent": {"Ta 5d": 60, "Ir 5d": 24, "C 2p": 6, "the rest": 9}, "states_at_the_fermi_level_per_eV_per_atom_of_its_element": {"Ta 5d": 0.53, "Ir 5d": 0.85, "C 2p": 0.11}}, "ground_state": {"method": "r²SCAN", "program": "our DFT code", "energy_above_hull_meV_per_atom": 62, "magnetic_order": "none"}, "notes_on_the_results": {"notes": ["Within 1.5 eV of the Fermi level the density of states, per eV and atom and averaged over about 0.1 eV, is highest (0.72) at the upper end of that range. Within 1.5 eV of the Fermi level it is lowest (0.29) at −1.35 eV."]}, "run_times": {"this_property": ["Our DFT code, r²SCAN single point with density of states (14 atoms, 432 k-points, 2,904-point k-mesh for the density of states): 90 s on 16 vCPUs (Intel Xeon)."]}}